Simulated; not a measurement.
{"formula": "Y4MgIn3", "space_group": "I4/mmm", "property": "plasma frequency and Fermi velocity", "method": {"name": "r²SCAN", "program": "The DFT code and BoltzTraP2 26.3.1", "known_error": "In our tests on 28 metals, its plasma frequencies missed the measured ones by 13% in the median and were mostly too high, most of all in the magnets Fe and FeSn, at 1.7 and 2.6 times the measured."}, "notes": ["BoltzTraP2 interpolated the bands from 100 irreducible k-points. The sums over the Fermi surface are at 300 K, without spin–orbit coupling. The plasma frequency is Drude's, unscreened. All electrons are taken to have one mean free path λ, which isn't calculated. Correlations that make electrons heavier are left out."], "structure": {"cell": {"a": 5.307, "c": 15.078}, "sites": [["Y", "8g", 0, 0.5, 0.1253], ["Mg", "2a", 0, 0, 0], ["In", "2b", 0, 0, 0.5], ["In", "4e", 0, 0, 0.2462]], "relaxed_in": "r²SCAN", "starting_structure": "a calculated one from the Alexandria database"}, "values": {"plasma_frequency_eV": 2.92, "rms_fermi_velocity_1e5_m_per_s": 4.08, "resistivity_times_mean_free_path_1e-16_ohm_m2": 25.2, "lowest_plasma_frequency_eV": 2.67, "highest_plasma_frequency_eV": 3.03, "resistivity_times_mean_free_path_along_best_axis_1e-16_ohm_m2": 23.5, "resistivity_times_mean_free_path_along_worst_axis_1e-16_ohm_m2": 29.4}, "ground_state": {"method": "r²SCAN", "program": "dft", "energy_above_hull_meV_per_atom": 49, "magnetic_order": "none"}, "notes_on_the_results": {"notes": ["The plasma frequency is 3.03 eV in the ab plane and 2.67 along c, with a root mean square of 2.92. On their own k-mesh, these sums have 0.52 states per eV and atom at the Fermi level.", "The resistivity times λ is 23.5 × 10⁻¹⁶ Ω m² in the ab plane and 29.4 along c, with a harmonic mean of 25.2."]}, "run_times": {"this_property": ["r²SCAN single point with band energies, 2 runs (8 atoms, 243 k-points): 8 s (bands at 46 k-points) and 9 s (bands at 100 k-points) on 4 vCPUs (AMD EPYC).", "r²SCAN single point with band energies (8 atoms, 243 k-points, bands at 320 k-points): 12 s on 16 vCPUs (AMD EPYC).", "BoltzTraP2, band interpolation and Boltzmann transport, 2 runs (8 atoms): 3 s (5 bands, 46 irreducible k-points) and 4 s (6 bands, 100 irreducible k-points) on 4 vCPUs (AMD EPYC).", "Together these used 4.8 vCPU-minutes."]}}